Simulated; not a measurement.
{"film": "amorphous In–Ga oxide (In:Ga = 1:2)", "defect": "an oxygen vacancy", "method": "Plane-wave PAW DFT in VASP 6.6.1, with the potentials In_d, Ga_d_GW, Zn, O and H, at 450 eV, in a periodic amorphous cell of about 72 metal atoms, made self-consistent at the one k-point (¼, ¼, ¼). Each run begins with a rough one in PBEsol, which in a charged cell gives a BRMIX warning, as it starts from neutral atoms. Every run is a single point at a structure that r²SCAN relaxed in our DFT code, in a cell that a learned potential had quenched. A defect's structure is a minimum from a search about one site. It needn't be the lowest there, nor its charge the stable one. The cell has one defect for about 100 O, and a uniform background cancels any charge. Its O are matched to the perfect film's by the least movement, which also names any vacant site, and a distance from the defect is from the nearest of that site and its H. r²SCAN and LAK are meta-GGAs, and HSE06 is a screened hybrid. A shift is a core electron's binding energy, as XPS sees it, less its element's mean in the perfect cell. An initial-state shift has no hole, and is that of the depth of r²SCAN's 1s level, for the metals too. A shift with the hole comes from the cost in total energy of taking an electron from one atom's O 1s, In 3d, Ga 2p or Zn 2p shell and out of the cell, while the valence electrons relax, without spin, and the atoms and the other core electrons are held. That cost less the 1s level's depth is set against its mean over eight O, or two atoms of that metal, drawn at random from the perfect cell, and the difference is added to the initial-state shift. A defect's cell is aligned with the perfect one on the levels of the half of the atoms that lie furthest from the defect. The atoms described are any hydroxyl's O, the nearest metal to any H on metal and, where electrons are trapped, the nearby metal or pair of metals whose spheres gain most s electrons in r²SCAN. Beside an H, those must also match the metals that hold the electrons in our DFT code. If that leaves no O or no metal, the most changed one is added, which is that within 4 Å whose 1s level the defect moves most, up or down. In, Ga and Zn count as bonded to O within 2.65, 2.35 and 2.5 Å, and to H within 2.45, 2.2 and 2.25, and H to O within 1.3.", "film's_making": "The film is modelled by 8 cubic, periodic and stoichiometric cells of 180 atoms, with no surface and no hydrogen of their own. A learned potential cooled each from a melt, at 10 K/ps from 1,900 to 700 K, at no pressure. r²SCAN relaxed the cells to zero pressure, though a cube keeps a shear stress of about 1 GPa, and aged them: it put a vacancy (neutral, and +2) or a proton at each O, or a hydride beside each metal atom, relaxed, undid that and relaxed again, and kept any form that was over 0.04 eV lower with no O–O or metal–metal bond. A wider search can still find lower ones. A sputtered or ALD film isn't made so, and its structure may differ.", "known_errors": "An initial-state shift can have the wrong sign beside a defect: in our first 450 or so defects, r²SCAN's hole added 0.4 to 1.0 eV at a hydroxyl, and took 0.3 to 1.0 eV from a metal with trapped electrons, 0.2 ± 0.1 from a hydride's metal and 0.1 ± 0.2 from an O beside a vacancy. Beside a charged defect that was alone, with no free carriers, the shifts would be roughly 0.2 eV higher for each positive charge and lower for each negative one, which can be 100% of them, and that isn't added. The few drawn atoms leave the zero of the shifts with a hole unsure by about 0.04 eV, or 8% of a shift of 0.5 eV. In five defects' cells, a cutoff of 600 eV or four k-points moved r²SCAN's shifts by at most 0.01 eV, or 2% of their mean size. Between gases, such shifts were within about 5% of those of PySCF with all electrons, though each metal had only two or three gases. No larger cell was tried, and no second code has repeated a film.", "lab_check": "Against hydroxyls' measured O 1s shifts in eight crystalline hydroxides and oxyhydroxides, r²SCAN's were 14% (0.16 eV) off on average, mostly too small, which passes our bar of 25%. LAK's and HSE06's were 12% off. In amorphous InGaZnO₄, ZnGa₂O₄ and ZnAl₂O₄, seven separations of O 1s from a metal's line, less the same in that metal's own oxide, were 92% (0.23 eV) off in r²SCAN, which misses that bar, though the sources themselves scatter by 0.1 to 0.3 eV. The shifts of metal–metal bonds in GaSe and InSe had the right sign and were 33% too small, but are too few for a test. No shift at a vacancy or a hydride was checked.", "series": "XPS shifts: oxygen vacancies in amorphous In–Ga oxide (In:Ga = 1:2)", "cell": {"name": "cell 5, site 80", "atoms_with_no_defect": "In24 Ga48 O108", "side_Å": 13.04, "film's_density_g/cm³": 5.82}, "charge": "+2", "metals_about_the_vacant_site_in_the_perfect_film": "In3Ga", "atoms_within_4_Å_of_the_defect_or_described_below,_by_their_numbers_in_this_cell,_xyz_in_Å": "the vacant site: 0.00 0.00 0.00; O 136: 2.21 -0.03 0.34; In 9: 1.28 -1.89 -0.18; In 17: 0.98 1.57 1.37; O 90: -0.48 -2.17 0.95; Ga 37: -1.57 -0.85 1.77; O 93: -0.79 0.81 2.28; O 159: 0.32 -1.65 -2.04; O 175: -2.71 -0.03 0.44; In 16: 0.10 0.28 -2.84; O 77: -1.10 1.88 -2.14; O 176: -0.14 3.08 0.51; O 81: 2.00 1.02 -2.55; O 121: -2.13 -0.47 -2.75; Ga 36: -1.32 3.18 -0.94; O 124: -2.34 -2.70 -1.08; O 152: 2.32 0.64 2.86; O 135: -0.37 -1.47 3.46; In 20: 3.62 0.27 -1.41; Ga 45: -1.57 -2.34 -2.71; O 167: 2.88 -2.14 -1.60; In 23: -3.68 -0.95 -1.11", "about_this_form": ["The film doesn't go back once this defect is undone, so its changes include a lasting rearrangement."], "atoms": [{"line": "O 1s of atom 136", "is": "the most changed O within 4 Å", "neighbours_(and_how_many_O_each_metal_has)": "Ga at 2.04 Å (5 O), In at 2.14 Å (5 O), In at 2.26 Å (6 O), In at 2.26 Å (5 O)", "from_the_defect_Å": 2.24, "in_the_perfect_film": "Ga at 1.87 Å (5 O), In at 2.10 Å (5 O), In at 2.17 Å (6 O), In at 2.47 Å (6 O)", "moved_from_there_Å": 0.38, "initial-state_shift_in_r²SCAN_eV": 0.88, "of_which_the_change_from_the_perfect_film_eV": 0.83, "shift_with_the_hole_eV": {"r²SCAN": 0.57, "LAK": 0.58, "HSE06": 0.6}}, {"line": "In 3d of atom 23", "is": "the most changed metal within 4 Å", "neighbours": "O at 2.06, 2.18, 2.20, 2.20 and 2.31 Å; nearest metal Ga at 2.99 Å", "from_the_defect_Å": 3.96, "in_the_perfect_film": "O at 2.02, 2.16, 2.18, 2.20, 2.26 and 2.51 Å; nearest metal Ga at 3.11 Å", "moved_from_there_Å": 0.36, "initial-state_shift_in_r²SCAN_eV": 0.5, "of_which_the_change_from_the_perfect_film_eV": 0.42, "shift_with_the_hole_eV": {"r²SCAN": 0.41, "LAK": 0.43, "HSE06": 0.42}}], "other_atoms_within_4_Å": {"columns": "the atom (and its neighbours), its distance from the defect in Å, its initial-state shift in r²SCAN, and the change in that from the perfect film, in eV", "rows": ["In 9 (5 O, was 6 O) 2.28 0.14 0.14", "In 17 (5 O, was 6 O) 2.30 0.45 0.19", "O 90 (InGa3) 2.42 0.33 0.21", "Ga 37 (5 O) 2.52 -0.09 0.12", "O 93 (In2Ga, was In3Ga) 2.55 0.01 0.33", "O 159 (In2Ga2) 2.64 0.41 -0.07", "O 175 (In2Ga) 2.74 0.09 0.42", "In 16 (6 O, was 5 O) 2.85 0.23 0.17", "O 77 (InGa2) 3.05 -0.03 0.04", "O 176 (InGa2) 3.12 -0.15 0.23", "O 81 (In3) 3.39 0.11 0.15", "O 121 (In2Ga2) 3.51 0.25 0.26", "Ga 36 (4 O) 3.56 -0.03 0.15", "O 124 (InGa2, was In2Ga2) 3.73 -0.02 0.17", "O 152 (In2Ga2) 3.74 0.61 0.23", "O 135 (In2Ga2, was In2Ga) 3.77 -0.23 0.49", "In 20 (6 O, was 5 O) 3.89 0.22 0.16", "Ga 45 (5 O) 3.91 0.20 0.04", "O 167 (In2Ga2, was InGa2) 3.93 0.39 0.30"]}, "initial-state_shifts_in_r²SCAN_of_the_cell's_107_O": {"mean_change_from_the_perfect_film_of_the_13_within_4_Å_eV": 0.28, "greatest_eV": {"here": 0.88, "at_the_same_sites_in_the_perfect_film": 0.82}, "number_over_+0.8_eV": {"here": 2, "at_the_same_sites_in_the_perfect_film": 2}}, "rough_addition_to_the_shifts_beside_the_defect_if_it_were_alone,_with_no_background_or_free_carriers,_as_a_point_charge_in_the_film's_calculated_static_permittivity_eV": 0.4, "mean_seconds_for_one_hole_on_16_vCPUs,_with_the_last_two_starting_from_r²SCAN's_orbitals": {"the start in PBEsol": 278, "r²SCAN": 460, "LAK": 600, "HSE06": 2920}, "run_times": ["r²SCAN ground state, with core levels and field gradients, in VASP, 2 runs (179 to 180 atoms): 662 to 745 s each on 16 vCPUs (AMD EPYC, Intel Xeon).", "single points with a core hole in r²SCAN, then LAK, then HSE06, in VASP, 2 runs (179 atoms): 3,900 to 4,619 s each on 16 vCPUs (AMD EPYC).", "LAK ground state, with core levels and field gradients, in VASP (179 atoms): 850 s on 16 vCPUs (AMD EPYC).", "HSE06 ground state, with core levels and field gradients, in VASP (179 atoms): 3,722 s on 16 vCPUs (AMD EPYC)."]}